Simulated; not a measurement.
{"formula": "Sr4Cu2Fe3O8Se2", "space_group": "I4/mmm", "property": "surface energy and work function", "of": {"face": "(0 0 1)", "termination": "half a plane of Cu, with Se at 1.51 Å beneath it as cut"}, "method": {"name": "r²SCAN on a slab", "program": "dft", "known_error": "In our r²SCAN tests on four faces of Fe and Ni, work functions were 0.25 to 1.0 eV too low, and Fe's mean surface energy matched measurement; other magnets' are untested."}, "notes": ["The slab was started in the crystal's magnetic order, and no other was tried at the face.", "The surface stress is rough: in our test on one face of a metal, it went from 0.8 to 1.9 N/m with the mesh and the thickness.", "The moments are sizes, for each element's outermost atoms, however deep those lie. Each is within a sphere whose radius is about 0.4 of its atom's shortest bond, so a change in that bond at the face changes the value by that alone.", "The cut leaves half of one plane on each side, and a face that ends in a whole plane can have very different values.", "The cut breaks 26.4 Cu–Se (2.47 Å) and 13.2 Cu–Cu (2.76 Å) bonds per nm², for the two new faces together.", "The slab is bare and stoichiometric. A learned potential (PET-OMat) chose its cut and starting positions, from which r²SCAN relaxed it. A reconstruction may have been missed, and no other thickness was tried.", "The remaining notes are on the crystal's structure and ground state.", "r²SCAN binds monovalent Cu in oxides too weakly against divalent Cu and the metal, by about 0.1 eV for each Cu atom in our test against measurement. So it makes Cu₂O unstable against CuO and Cu, though the real one is stable.", "Without a U, r²SCAN can turn an insulating oxide or halide with moments into a metal.", "r²SCAN can give a metal moments that are too large, or that the real one lacks, and can choose the wrong order."], "caution": "The crystal's structure or ground state is in some doubt; see the notes after the results.", "structure": {"cell": {"a": 3.896, "c": 36.241}, "sites": [["Sr", "4e", 0, 0, 0.3426], ["Sr", "4e", 0, 0, 0.4483], ["Cu", "4d", 0, 0.5, 0.25], ["Fe", "2a", 0, 0, 0], ["Fe", "4e", 0, 0, 0.1061], ["O", "4c", 0, 0.5, 0], ["O", "4e", 0, 0, 0.0552], ["O", "8g", 0, 0.5, 0.117], ["Se", "4e", 0, 0, 0.2083]], "relaxed_in": "r²SCAN", "starting_structure": "a calculated one from the Open Quantum Materials Database", "slab": {"atoms": 38, "thickness_A": 18.1, "surface_cell": {"a": 5.51, "b": 5.51, "gamma": 90.0}}}, "values": {"surface_energy_J_per_m2": 0.93, "work_function_eV": 5.25, "tensile_surface_stress_averaged_over_directions_N_per_m": -0.5, "outer_atoms_move_out_from_slab_middle_A": {"Cu": -0.73}, "moment_within_spheres_of_topmost_atoms_μB": {"Fe": 3.54}, "their_moment_within_spheres_in_the_crystal_μB": {"Fe": 3.54}}, "ground_state": {"method": "r²SCAN", "program": "dft", "energy_above_hull_meV_per_atom": 3, "magnetic_order": "ferrimagnetic"}, "notes_on_the_results": {"notes": ["The remaining notes are on the crystal's structure and ground state.", "In its magnetic order, a distortion shifts atoms by up to 0.07 Å, which is averaged out in the structure that is given."]}, "run_times": {"this_property": ["The learned potential PET-OMat, first guess at the structure, which DFT may not use (38 atoms): 8 s on 4 vCPUs (AMD EPYC).", "The learned potential PET-OMat, screening and relaxations of candidate slabs, 5 runs: from 11 s (at most 96 atoms) to 5.2 min (at most 129 atoms, 6 faces) on 16 vCPUs (AMD EPYC), summing to 14 min.", "r²SCAN relaxation in a fixed cell, 4 runs (spin-polarised, cell with vacuum): from 2.4 min (38 atoms, 49 k-points, 6 steps) to 21 min (114 atoms, 10 k-points, 15 steps) on 16 vCPUs (AMD EPYC), summing to 53 min.", "r²SCAN single point, 7 runs (spin-polarised): from 2.4 min (38 atoms, 100 k-points, cell with vacuum) to 15 min (114 atoms, 21 k-points, cell with vacuum) on 16 vCPUs (AMD EPYC), summing to 54 min.", "Together these used 32 vCPU-hours.", "These runs were for 4 cuts of its faces together."]}}